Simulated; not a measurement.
{"formula": "Rb2GdYTe4", "space_group": "P-3m1", "property": "Mössbauer parameters", "of": {"nucleus": "155Gd"}, "method": {"name": "r²SCAN+rVV10", "program": "dft", "known_error": "In our tests its isomer shifts missed 17 measured ones by 0.02 mm/s on average, of a range of 0.7."}, "notes": ["The parameters are for atoms at rest. Velocities are for the γ ray of 86.5 keV. The coupling is eQVzz, for the ground level's tabulated quadrupole moment Q of +1270 mb (Stone, IAEA, INDC(NDS)-0833, 2021).", "The isomer shift is against a source in SmPd₃, from the density at the nucleus by a straight line that is fitted to the measured shifts of 17 sites. Thirteen of those sites are in closely related silicides, and none is in an oxide. In our tests on three metals, Vzz was 0.4 to 1.6 times the measured one.", "Spin–orbit coupling is left out, which can move the gradients at and beside Gd and Te. In our tests it moved some heavy elements' by next to nothing, and Bi's in Bi₂Se₃ by over half.", "The gradients are those of the magnetic state, whose order, uneven filling of the orbitals or slight distortion can give a site a gradient or an asymmetry that the structure's symmetry forbids.", "The remaining notes are on the crystal's structure and ground state.", "The gap in r²SCAN+rVV10 is typically 20 to 30% too narrow, by our tests.", "With spin–orbit coupling a gap in r²SCAN+rVV10 is usually too narrow, so it needn't be nearer the real one than the gap without.", "r²SCAN+rVV10 can choose the wrong magnetic order, or give one to a crystal that really has none."], "values": {"sites": {"Gd": {"isomer_shift_mm_per_s": 0.54, "quadrupole_coupling_mm_per_s": 0.21, "Vzz_1e21_V_per_m2": 0.48, "asymmetry": 0.09, "Vzz_axis": "along c"}}}, "structure": {"cell": {"a": 4.499, "c": 16.927}, "sites": [["Rb", "2d", "1/3", "2/3", 0.2508], ["Gd", "1a", 0, 0, 0], ["Y", "1b", 0, 0, 0.5], ["Te", "2d", "1/3", "2/3", 0.6005], ["Te", "2d", "1/3", "2/3", 0.8979]], "relaxed_in": "r²SCAN+rVV10", "starting_structure": "a calculated one from the Open Quantum Materials Database"}, "ground_state": {"method": "r²SCAN+rVV10", "program": "dft", "energy_above_hull_meV_per_atom": 3, "magnetic_order": "antiferromagnetic"}, "notes_on_the_results": {"notes": ["No hyperfine field is given, since in our tests at Eu and Gd its contact part was 3 to 8 times the whole measured field."]}, "run_times": {"this_property": ["r²SCAN+rVV10 single point with electric field gradients (16 atoms, 150 k-points, spin-polarised): 95 s on 16 vCPUs (Intel Xeon)."]}}